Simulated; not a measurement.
{"property": "capture of carriers at a defect's level", "host": "α-Al₂O₃", "formula": "Al2O3", "space_group": "R-3c", "defect": "an interstitial Ir", "symbol": "Ir_i", "level": "(0/-1)", "series": ["Capture at the levels of Ir_i in α-Al₂O₃", "Capture at the (0/-1) level of Ir_i in α-Al₂O₃, alone and with a neighbouring defect", "Capture at the (0/-1) level of interstitials in α-Al₂O₃", "Capture at the (0/-1) level of interstitial Ir, in several hosts"], "method": "Every value is calculated by DFT, and not measured, in our plane-wave PAW DFT code. Each is under its method's name: the screened hybrid HSE06; DD-r²SCAN, which is r²SCAN with a share of 1/ε∞ = 0.322 of unscreened exact exchange; the middle-range hybrid HISS; or plain r²SCAN, whose gap is too narrow. The cell has 190 sites, on r²SCAN's lattice, with one mean-value k-point and smooth cutoffs centred on 510 eV (HSE06 and HISS) and 570 eV (DD-r²SCAN and r²SCAN). Each charge's start came from a search of many sites, shapes and spins in r²SCAN and HSE06. HSE06 relaxed those starts. To find two states that a downhill path joins, one charge's structure is then given the other charge and relaxed. Each method relaxed both states at those spins, and followed each along the line through the minima, with closed shells kept unpolarised. Lower electronic states were searched for at both minima's structures, and not at the other points. The points take a looser SCF tolerance than the default, which moved a test's energy by under 0.2 meV. Where the carrier leaves its orbital on the defect, the difference of the two curves is extended as a straight line. Levels have Kumagai and Oba's correction (Phys. Rev. B 89, 195205), and count from that method's own band edges. The ions beyond the cell are added, as a second vibration that a point charge displaces, to the relaxation energies, Huang–Rhys factors, light, barriers and cross-sections. Cross-sections follow Alkauskas, Yan and Van de Walle (Phys. Rev. B 90, 075202), on each method's anharmonic curves. All take HSE06's electron–phonon coupling with the bands within 26 meV of the edge, uncorrected for the cell's charge, and a point charge's Sommerfeld factor at HSE06's harmonic mean mass. That analysis is by our own code. There is no spin–orbit coupling, dispersion term, vibrational entropy or narrowing of the gap by vibrations.", "lab_check": {"result": "This kind missed most of the marks that were set before it was compared with measurements. Only its levels passed. The figures are HSE06's, mostly for Si, Ge and GaN, and no gate oxide or silicon nitride was checked.", "levels": "Passed in HSE06 and DD-r²SCAN, and missed in the other two. 55 of 57 were found, and missed by 0.13 eV on average (10% of the gap), and by up to 0.67. DD-r²SCAN's missed by 0.13, HISS's by 0.18 and r²SCAN's by 0.28. Differences within a host missed by 0.14 eV, which is 90% of their mean size, though those over 0.2 eV had the right sign in 93% of pairs. The only three in oxides (Ga₂O₃ and ZnO) were all about 0.4 eV too shallow (34 to 71% of their depth). HSE06's gaps of GaN and AlN are 8% too narrow, and the other hybrids' 5 to 16% too wide. Oxides' gaps may be further off.", "relaxation_energies": "Missed. 20 were too large by 0.17 eV on average (53% of the measured mean), as an offset and not a factor, and the other hybrids' were larger still. In GaN about 0.07 eV of that comes from how the measured ones are defined. Changes within a host were good to 28%, and those over 0.1 eV had the right sign in 96% of pairs. Ten phonon energies were 37% too low, largely as they leave out the ions beyond the cell.", "light": "Missed. All 16 energies were too low, by 0.45 eV on average (17%; DD-r²SCAN's missed by 12% and HISS's by 11%) and by up to 1.3 in ZnO, though changes over 0.2 eV within a host all had the right sign. Ten widths in GaN were within 11% on average, but their order was unreliable.", "cross_sections": "Missed badly. 30 of 44 got a value. The 16 that release under three times their relaxation energy were off by a median factor of 10, and by up to 10⁵. The other 14 were off by a median factor of about 6,000, and by up to 10¹⁰ or more, nearly all too low, as were all 7 at attractive centres.", "barriers": "Missed. The cross-sections' own had a value for only 11, which missed by 0.02 eV on average, or as much as their size. Of the 16 classical barriers on the curves, 8 were under 0.1 eV, and the rest were 0.12 to 2.3 eV. So a high barrier or a small cross-section here doesn't show that the real capture is slow."}, "known_error": "A random sample, of 69 levels of 25 defects, was repeated in HSE06 in a cell about twice as large, at one k-point. In gaps over 2 eV the levels moved by 0.3% of the gap on average, the relaxation energies by 1.5% of their mean and the barriers by 5% of theirs. In narrower gaps those were 1.3%, 7% and 27%, the last mostly in a few cases. Cross-sections typically moved under twofold, but at worst by over 10⁵ (in Ge). By the later, fuller set of those repeats, about one in nine distances between the minima, and one in seven Huang–Rhys factors, moved by 10% or more. Searching 26 crossings in all coordinates changed their barriers by about 20% of their mean, and lowered 5 by over 0.1 eV. In a small cell, VASP's HSE06 repeated 172 sums of the two relaxation energies to 0.3% of their mean in the wider gaps, and to 0.5% in the narrower. In one more it ended in another electronic state, and was 55% higher. A barrier that rests on an extended curve is rough. Searching 47 defects again, with three times the random moves, found a state that was over 0.1 eV lower at 5 of their 154 stable charges (3%), all in oxides.", "definitions": "Q is the mass-weighted distance along the straight line from the higher charge's minimum (x = 0) to the lower's (x = 1). A charge's relaxation energy is its energy at the other's structure above its own minimum. Its phonon energy is from the cell's curvature along Q about that minimum, and its Huang–Rhys factor counts the phonons in its relaxation. A barrier on the curves is the least classical energy at which the two states meet, with the carrier at its band's edge. Tunnelling or a crossing off the line can make a real activation energy far lower, and a repulsive centre's field adds to it. Marcus's is (released − λ)²/4λ, for the mean relaxation energy λ, where the two are within twofold. A capture is inverted if it releases more than the final charge's relaxation energy. Light's energies are vertical ones, between the level and that band's edge. They're given where they lie in the gap and both charges keep the carrier on the defect, and don't show that it glows. A width is at half height, for a Gaussian. It takes one vibration along the line for all those in the cell, and so is narrower than they would give wherever soft and stiff ones both take part. A cross-section is for direct capture by many phonons alone, into one final structure, and is the coefficient over √(3kT/m), with the density-of-states mass. It leaves out capture through excited or hydrogen-like states, other vibrations, Auger capture and light, so a real one can be far larger. The carrier is taken to be in its band, though many oxides trap holes by themselves. A host's atom between the sites, with an empty site beside it, has sometimes just swung aside by about 1 Å, with its bonds whole. A small v is a vacancy.", "notes_with_values_in_HSE06_unless_they_name_another_method": ["Some of these results are doubtful; see the notes after them."], "band_gap_eV": {"HSE06": 8.11, "DD-r²SCAN": 10.15, "HISS": 9.45, "r²SCAN": 7.15}, "level_above_valence_band_eV": {"HSE06": 5.13, "DD-r²SCAN": 6.35, "HISS": 5.94, "r²SCAN": 4.3}, "distance_between_the_minima_u½Å": {"HSE06": 5.25, "DD-r²SCAN": 6.49, "HISS": 6.13, "r²SCAN": 5.09}, "longest_move_of_an_atom_Å": {"HSE06": 0.35, "DD-r²SCAN": 0.42, "HISS": 0.41, "r²SCAN": 0.35}, "part_of_each_relaxation_energy_from_ions_beyond_the_cell_eV": 0.39, "states": [{"charge": 0, "net_spin_μB": 1, "structure_in_HSE06": "One Ir lies between the sites, with 4 O at 1.96 to 2.51 Å and 4 Al at 2.21 to 2.51 Å. Of the host's other atoms, these have drawn apart: Al–O from 1.97 to 2.86 Å and Al–O from 1.86 to 2.50 Å.", "relaxation_energy_eV": {"HSE06": 1.76, "DD-r²SCAN": 1.96, "HISS": 1.94, "r²SCAN": 1.68}, "phonon_energy_meV": {"HSE06": 23, "DD-r²SCAN": 22, "HISS": 22, "r²SCAN": 23}, "Huang_Rhys_factor": {"HSE06": 62.0, "DD-r²SCAN": 76.0, "HISS": 73.0, "r²SCAN": 59.0}}, {"charge": -1, "net_spin_μB": 0, "structure_in_HSE06": "One O lies between the sites, with 3 Al at 1.83 to 2.00 Å, 1 Ir at 1.98 Å and 2 O at 2.18 to 2.32 Å. One Ir lies 0.92 Å from a 4-fold site of O, with 3 O at 1.98 to 2.40 Å and 3 Al at 2.20 to 2.29 Å. Those two atoms are 1.98 Å apart.", "relaxation_energy_eV": {"HSE06": 1.53, "DD-r²SCAN": 1.65, "HISS": 1.65, "r²SCAN": 1.54}, "phonon_energy_meV": {"HSE06": 23, "DD-r²SCAN": 24, "HISS": 24, "r²SCAN": 24}, "Huang_Rhys_factor": {"HSE06": 52.0, "DD-r²SCAN": 57.0, "HISS": 55.0, "r²SCAN": 51.0}}], "electron_capture": {"reaction": "Ir_i(0) + e⁻ → Ir_i(-1)", "centre": "neutral", "energy_released_eV": {"HSE06": 2.99, "DD-r²SCAN": 3.8, "HISS": 3.5, "r²SCAN": 2.85}, "Marcus's_barrier_eV": {"HSE06": 0.28, "DD-r²SCAN": 0.55, "HISS": 0.41, "r²SCAN": 0.24}, "emitted_light_eV": {"HSE06": 1.46, "DD-r²SCAN": 2.16, "HISS": 1.86, "r²SCAN": 1.31}, "its_width_at_0_K_eV": {"HSE06": 0.56, "DD-r²SCAN": 0.54, "HISS": 0.55, "r²SCAN": 0.57}, "absorbed_light_that_frees_the_carrier_eV": {"HSE06": 4.74, "DD-r²SCAN": 5.77, "HISS": 5.45, "r²SCAN": 4.53}, "direct_multiphonon_cross_section_at_300_K_cm²": {"HSE06": 2.7e-19, "DD-r²SCAN": 7.2e-24, "HISS": 9.3e-22, "r²SCAN": 1.6e-18}, "its_range_among_the_hybrids_in_decades": 4.6, "in_HSE06": {"coupling_eV_per_u½Å": 0.017, "coupling_taken_at": "Ir_i(-1)", "Sommerfeld_factor_at_300_K": 1.0, "coefficient_at_300_K_cm³_per_s": 5.2e-12, "cross_section_cm²": {"150 K": 1.4e-19, "450 K": 6.8e-19}, "its_activation_energy_near_300_K_eV": 0.05}}, "hole_capture": {"reaction": "Ir_i(-1) + h⁺ → Ir_i(0)", "centre": "attractive", "energy_released_eV": {"HSE06": 5.13, "DD-r²SCAN": 6.35, "HISS": 5.94, "r²SCAN": 4.3}, "barrier_rests_on_an_extended_curve_in": "HSE06, DD-r²SCAN, HISS and r²SCAN", "barrier_on_the_curves_eV": {"HSE06": "over 2.5", "DD-r²SCAN": "over 2.5", "HISS": "over 2.5"}, "Marcus's_barrier_eV": {"HSE06": 1.84, "DD-r²SCAN": "over 2.5", "HISS": 2.39, "r²SCAN": 1.13}, "emitted_light_eV": {"HSE06": 3.37, "DD-r²SCAN": 4.38, "HISS": 4.0, "r²SCAN": 2.62}, "its_width_at_0_K_eV": {"HSE06": 0.6, "DD-r²SCAN": 0.58, "HISS": 0.59, "r²SCAN": 0.59}, "absorbed_light_that_frees_the_carrier_eV": {"HSE06": 6.66, "DD-r²SCAN": 7.99, "HISS": 7.59, "r²SCAN": 5.84}, "doubts_on_the_cross_section": "An attractive centre often captures much faster through its hydrogen-like states.", "direct_multiphonon_cross_section_at_300_K_cm²": {"HSE06": "under 1e-24", "DD-r²SCAN": "under 1e-24", "HISS": "under 1e-24", "r²SCAN": "under 1e-24"}, "in_HSE06": {"coupling_eV_per_u½Å": 0.015, "coupling_taken_at": "Ir_i(0)", "Sommerfeld_factor_at_300_K": 15.0}}, "agreement_between_methods": {"the_level_lies": {"in the gap's upper half": "HSE06, DD-r²SCAN, HISS and r²SCAN"}, "the_lower_barrier_on_the_curves_is": {"the electron's": "HSE06, DD-r²SCAN, HISS and r²SCAN"}, "the_electron's_capture_is": {"inverted": "HSE06, DD-r²SCAN, HISS and r²SCAN"}, "the_hole's_capture_is": {"inverted": "HSE06, DD-r²SCAN, HISS and r²SCAN"}, "range_of_λ_among_the_hybrids_as_percent_of_its_mean": 9}, "atoms_in_HSE06": {"orbital_that_takes_the_carrier": "By Löwdin's projections at x = 0.5 and one k-point, which can make like atoms differ, it has 60% on Ir1 (mostly d), 13% on O3 (mostly p) and 6% on O4 (mostly p), and 0% on the half of the atoms that is furthest from the defect.", "bonds_and_near_distances_that_change_most_Å_from_0_to_-1": ["O1–Al4 2.573 → 1.972", "Al2–O1 2.047 → 2.406", "Al4–O6 2.005 → 2.298", "Al4–O5 2.004 → 2.280", "Al1–O2 2.497 → 2.252", "O3–Ir1 2.227 → 2.403"], "columns": "atom | place at x = 0, in Å from the defect's middle | move to x = 1, in Å | moments at x = 0 and 1, in μB | Bader charges likewise", "nearest_atoms": ["Ir1 | 0.00 0.00 0.00 | -0.06 -0.16 -0.22 | 0.63 0.00 | -0.49 -1.08", "O1 | -0.06 -1.11 -1.62 | -0.14 -0.29 -0.14 | 0.02 0.00 | -1.49 -1.50", "O2 | 0.89 1.01 1.46 | -0.01 -0.11 -0.15 | 0.01 0.00 | -1.58 -1.62", "Al1 | 1.87 -1.08 0.50 | 0.00 0.12 -0.01 | 0.02 0.00 | 2.51 2.52", "O3 | -1.56 -0.73 1.41 | -0.07 -0.01 0.09 | 0.13 0.00 | -1.59 -1.67", "Al2 | -0.82 0.74 -2.04 | 0.01 0.17 0.01 | 0.02 0.00 | 2.56 2.54", "Al3 | -0.75 -2.23 -0.27 | -0.07 -0.09 -0.03 | 0.00 0.00 | 2.55 2.54", "O4 | 2.41 0.59 -1.00 | 0.13 0.04 0.05 | 0.08 0.00 | -1.69 -1.72", "Al4 | -0.69 -2.03 -3.94 | 0.07 0.12 0.32 | 0.00 0.00 | 2.59 2.59", "O5 | -2.16 -2.06 -5.29 | -0.01 0.03 0.02 | 0.00 0.00 | -1.72 -1.72", "O6 | 0.02 -3.32 -5.29 | 0.02 -0.02 0.01 | 0.00 0.00 | -1.72 -1.72"]}, "curves_in_HSE06": {"columns": "x | Q in u½Å | the cell's energy in eV above its own minimum, of Ir_i(0) | of Ir_i(-1). Brackets mark a point that the curve leaves out, as one charge's electrons are changing their state there or before it, and a dash one that wasn't obtained.", "points": ["-1.03 | -5.42 | 2.625 | 5.249", "-0.79 | -4.14 | 1.426 | 3.824", "-0.54 | -2.85 | 0.627 | 2.724", "-0.30 | -1.56 | 0.175 | 1.888", "0.00 | 0.00 | 0.000 | 1.135", "0.25 | 1.31 | 0.103 | 0.671", "0.50 | 2.62 | 0.381 | 0.326", "0.75 | 3.94 | 0.801 | 0.092", "1.00 | 5.25 | 1.362 | 0.000", "1.32 | 6.93 | 2.362 | 0.229", "1.50 | 7.86 | 3.164 | 0.650", "1.68 | 8.84 | (4.337) | 1.461", "1.85 | 9.72 | – | 2.669"]}, "host_crystal": {"primitive_cell_Å": ["-4.7596 0.0000 0.0000", "2.3798 -4.1219 0.0000", "-2.3798 1.3740 4.3321"], "supercell_matrix": [[-2, -3, -1], [0, 2, -1], [3, 0, -1]], "nearest_image_Å": 12.7, "means_over_directions_in_r²SCAN": {"optical_permittivity": 3.1, "static_permittivity": 10.1, "mean_longitudinal_optical_phonon_meV": 108}, "masses_of_one_band_and_valley_in_HSE06": {"electron": {"density_of_states": 0.38, "harmonic_mean": 0.38}, "hole": {"density_of_states": 2.1, "harmonic_mean": 0.9}}}, "notes_on_the_results": {"notes_with_values_in_HSE06_unless_they_name_another_method": ["This Ir_i(0) lies 0.02 eV above the lowest that was found at that charge. The level between the two charges' lowest states is at 5.15 eV from the valence band's edge.", "Ir_i(0) is never the lowest charge (a negative U), by at least 0.17 eV: +1 and -1 are equal at 5.32 eV from the valence band's edge."]}, "run_times": ["HSE06 relaxation and search for lower electronic states in our DFT code, 3 runs (191 atoms): 21 to 27 s each on one H100.", "HSE06 in our DFT code: both charges' relaxations, the points of both curves, and the searches for lower electronic states (191 atoms): 147 s on one H100.", "HSE06 relaxation of the perfect supercell, and band edges in the primitive cell, in our DFT code (190 atoms): 22 s on one H200.", "HSE06 electron–phonon couplings with the band edges in our DFT code (191 atoms): 109 s on one H100.", "DD-r²SCAN in our DFT code: both charges' relaxations, the points of both curves, and the searches for lower electronic states (191 atoms): 226 s on one H100.", "DD-r²SCAN relaxation of the perfect supercell, and band edges in the primitive cell, in our DFT code (190 atoms): 15 s on one H100.", "HISS in our DFT code: both charges' relaxations, the points of both curves, and the searches for lower electronic states (191 atoms): 212 s on one H100.", "HISS relaxation of the perfect supercell, and band edges in the primitive cell, in our DFT code (190 atoms): 28 s on one H200.", "r²SCAN in our DFT code: both charges' relaxations, the points of both curves, and the searches for lower electronic states (191 atoms): 916 s on 32 vCPUs (AMD EPYC 9755).", "r²SCAN relaxation of the perfect supercell, and band edges in the primitive cell, in our DFT code (190 atoms): 20 s on 32 vCPUs (Intel Xeon)."]}